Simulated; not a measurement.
{"formula": "CdSiP2", "space_group": "I-42d", "property": "point defect", "of": {"defect": "interstitial H"}, "method": {"name": "DD-RSH-CAM supercell at one k-point, with the atoms relaxed from where r²SCAN left them after a search in PBEsol, and corrected for its size, with r²SCAN's changes of energy in a larger supercell of 96 atoms", "program": "VASP 6.6.1, with our DFT code for the band gap and the permittivities, and pydefect 0.10.1 for the correction", "known_error": "Hydrogen's levels were 0.13 eV from measured ones on average in eight semiconductors; those tests had no larger supercell and no relaxation in the hybrid."}, "notes": ["Charges from +1 to −1 were calculated, in a supercell of 48 atoms whose images lie 10.4 Å apart. There, at one mean-value k-point, away from Γ, VASP relaxed twelve defect structures with PBEsol, and then, with r²SCAN, the best at each charge that the defect held. A relaxation stops, often at its first step in the second functional, once it is predicted to gain under 4 meV more in the first or 8 meV in the second, and that gain is counted. One that runs out of steps may have up to 50 meV left. The size correction (after Kumagai and Oba) uses a static permittivity of 11.8 to 12.3 by axis.", "Only its likeliest places were calculated, so a lower one may have been missed. Only the nearest neighbours are listed, so longer bonds may be left out.", "The remaining notes are on the crystal's structure and ground state.", "The gap in r²SCAN is typically 20 to 30% too narrow, by our tests."], "values": {"host_band_gap_eV": 2.04, "stable_charges": [1, -1], "transition_levels": [{"charges": "+1/-1", "above_valence_band_eV": 1.52, "below_conduction_band_eV": 0.52}]}, "structure": {"cell": {"a": 5.694, "c": 10.482}, "sites": [["Cd", "4a", 0, 0, 0], ["Si", "4b", 0, 0, 0.5], ["P", "8d", 0.2962, 0.25, 0.125]], "relaxed_in": "r²SCAN", "starting_structure": "a calculated one from the Open Quantum Materials Database"}, "ground_state": {"method": "r²SCAN", "program": "our DFT code", "energy_above_hull_meV_per_atom": 0, "magnetic_order": "none"}, "notes_on_the_results": {"notes": ["VASP then relaxed the perfect cell and three of the defect's structures in DD-RSH-CAM, on the same lattice. The perfect cell's atoms moved by up to 0.02 Å, which gained 0.02 eV, and the defect's structures were given the same moves beforehand. The valence-band top is the perfect cell's highest level, moved by r²SCAN's step from its k-point to the true top. The gap of 2.04 eV is DD-RSH-CAM's by our DFT code on r²SCAN's structure, less the 0.01 eV by which relaxing narrowed it at the cell's k-point. DD-RSH-CAM's share of exact exchange falls from 100% at short range to 10% at long range, which is the inverse of the crystal's electronic permittivity, and is half way between at 0.4 Å.", "With r²SCAN, VASP also relaxed the states that are stable or nearly so in a larger supercell, of 96 atoms whose images lie 13.2 Å apart, and corrected them likewise. That changed their energies by +0.02 eV at +1, 0.00 eV at 0 and +0.09 eV at −1. DD-RSH-CAM wasn't run in that cell, and its energies at those charges are given the same changes.", "As the Fermi level rises through the gap, the defect's charge goes from +1 to −1. (+1/−1) lies 1.52 eV above the valence-band top and 0.52 eV below the conduction-band bottom. It takes more than one electron at once (negative U), and there the charge 0 lies 0.49 eV higher by a hydrogen-like estimate.", "Counting from the valence-band top, the study from r²SCAN's energies, in HSE06's gap of 2.0 eV, has (+1/−1) at 1.46 eV. That puts (+1/−1) 0.55 eV below HSE06's conduction-band bottom.", "At a charge of +1, it has 1 P at 1.42 Å. At a charge of −1, it has 1 Si at 1.56 Å.", "The defect's own relaxation in DD-RSH-CAM gained 0.03 eV at +1, 0.02 eV at 0 and 0.02 eV at −1.", "From H₂ gas at 1000 K and 1 bar, whatever else that would form, H⁺ costs 0.45 eV with the Fermi level at the valence-band top."]}, "run_times": {"this_property": ["Our DFT code, r²SCAN DFPT permittivity and Born charges with their ground state (8 atoms, 5×5×5 k-mesh, further k-points of its own for the field's response): 17 s on 16 vCPUs (AMD EPYC).", "Our DFT code, RPA@r²SCAN dielectric matrix at one q-point with its ground state (8 atoms, 4 k-points, 709 empty bands, 150 eV screening cutoff): 14 s on 16 vCPUs (Intel Xeon).", "Our DFT code, DD-RSH-CAM single point (8 atoms, 75 k-points): 26 s on 16 vCPUs (AMD EPYC).", "Our DFT code, DD-RSH-CAM's screened stand-in single point with band energies (8 atoms, 75 k-points, bands at 3 k-points): 37 s on 16 vCPUs (AMD EPYC).", "Our DFT code, r²SCAN single point (8 atoms, 75 k-points): 7 s on 4 vCPUs (AMD EPYC).", "Our DFT code, HSE06 single point with band energies (8 atoms, 75 k-points, bands at 3 k-points): 36 s on 16 vCPUs (AMD EPYC).", "Our DFT code, r²SCAN single point with band energies (8 atoms, 5×5×5 k-mesh, bands at 4 k-points): 8 s on 4 vCPUs (AMD EPYC).", "Our DFT code, r²SCAN DFPT Γ-point phonons, permittivity and Born charges with their ground state (8 atoms, 5×5×5 k-mesh, further k-points of its own for the field's response): 20 s on 16 vCPUs (AMD EPYC).", "pydefect, finite-size charge corrections, 16 runs: 2 to 3 s each on 4 vCPUs, summing to 36 s.", "Its runs, timed or not, include those on the perfect crystal, and the semilocal search for the defect's structures."]}}